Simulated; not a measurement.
{"formula": "TiMnRhSi", "space_group": "F-43m", "property": "phonon spectrum", "method": {"name": "harmonic phonons by finite displacements in r²SCAN", "program": "The DFT code for the forces and phonopy 4.13 for the interpolation, with our own scripts for the force constants and sums", "known_error": "In our tests of r²SCAN on insulators without moments, the highest optical frequency at Γ, without any longitudinal shift, was typically 1.3% from the measured one (91 crystals) and the entropy at 298 K 1.2% (62), with nine in ten within about 6 and 4%, but one soft polar mode was 30% too low."}, "notes": ["The force constants are from frozen waves at 8 distinct wavevectors, on a superlattice that is at least 16 Å across.", "The LO–TO splitting is from Born charges and ε∞ found by perturbation theory with r²SCAN.", "The optical frequencies at Γ are without the shift of the longitudinal modes.", "The sums over the modes are given whether or not the crystal survives to each temperature, and leave out anharmonicity and thermal expansion.", "An instability between the calculated wavevectors could be missed, as could a weak one to a uniform strain.", "The Debye temperature is that of a Debye spectrum with the same mean frequency, and can lie far from the usual one, which rests on the sound waves.", "The dispersion's lines are in the reciprocal axes of the conventional cell, and run from Γ up to the wave that doubles the primitive cell. A point with * is interpolated, which is least sure for the lowest branches, and can make a real mode imaginary. At ζ = 0 the longitudinal modes have their shift for that direction.", "The remaining notes are on the crystal's structure and ground state.", "In an intermetallic compound, boride, carbide or silicide of a transition metal, the gap in r²SCAN can be too wide as well as too narrow."], "structure": {"cell": {"a": 5.856}, "sites": [["Ti", "4a", 0, 0, 0], ["Mn", "4c", 0.25, 0.25, 0.25], ["Rh", "4d", 0.75, 0.75, 0.75], ["Si", "4b", 0.5, 0.5, 0.5]], "relaxed_in": "r²SCAN", "starting_structure": "a calculated one from the Open Quantum Materials Database"}, "values": {"has_imaginary_modes": false, "highest_frequency_cm-1": 429, "optical_frequencies_at_gamma_cm-1": [272, 272, 272, 287, 287, 287, 312, 312, 312], "highest_longitudinal_frequency_at_gamma_cm-1": 399, "frequencies_at_zone_boundary_cm-1": {"L": [154, 154, 206, 231, 231, 280, 291, 291, 310, 310, 315, 356], "X": [162, 162, 187, 226, 226, 229, 264, 264, 291, 334, 334, 428]}, "dispersion_cm-1": {"(ζ, 0, 0)": {"ζ = 0": [0, 0, 0, 272, 272, 280, 287, 287, 306, 312, 312, 399], "ζ = 1/4*": [57, 57, 103, 263, 263, 274, 283, 283, 299, 316, 316, 407], "ζ = 1/2": [108, 108, 180, 246, 246, 261, 276, 276, 277, 326, 326, 423], "ζ = 3/4*": [146, 146, 199, 231, 231, 242, 270, 270, 276, 332, 332, 429], "ζ = 1": [162, 162, 187, 226, 226, 229, 264, 264, 291, 334, 334, 428]}, "(ζ, ζ, 0)": {"ζ = 0": [0, 0, 0, 272, 272, 280, 287, 287, 306, 312, 312, 399], "ζ = 1/4*": [79, 83, 136, 255, 261, 270, 280, 286, 309, 309, 319, 397], "ζ = 1/2": [143, 143, 199, 230, 248, 262, 269, 284, 304, 311, 342, 376], "ζ = 3/4*": [166, 175, 182, 225, 228, 248, 269, 270, 297, 327, 344, 397], "ζ = 1": [162, 162, 187, 226, 226, 229, 264, 264, 291, 334, 334, 428]}, "(ζ, ζ, ζ)": {"ζ = 0": [0, 0, 0, 272, 272, 280, 287, 287, 306, 312, 312, 399], "ζ = 1/8*": [52, 52, 87, 270, 270, 270, 285, 285, 310, 312, 312, 397], "ζ = 1/4": [98, 98, 159, 257, 259, 259, 284, 284, 312, 312, 312, 387], "ζ = 3/8*": [136, 136, 199, 241, 241, 265, 288, 288, 311, 311, 314, 369], "ζ = 1/2": [154, 154, 206, 231, 231, 280, 291, 291, 310, 310, 315, 356]}}, "density_of_states": {"bin_width_cm-1": 25, "percent_of_modes": [0, 0, 0, 1, 2, 4, 9, 7, 1, 15, 17, 14, 12, 7, 3, 4, 2, 0]}, "mean_frequency_cm-1": 258, "mean_frequency_by_element_cm-1": {"Ti": 278, "Mn": 254, "Rh": 194, "Si": 306}, "debye_temperature_of_the_mean_frequency_K": 495, "widest_gap_cm-1": 18, "branch_groups": [{"branches": 3, "range_cm-1": [0, 206], "kinetic_energy_percent": {"Rh": 73, "Ti": 12, "Mn": 11}}, {"branches": 9, "range_cm-1": [224, 429], "kinetic_energy_percent": {"Si": 32, "Mn": 30, "Ti": 29}}], "zero_point_energy_meV_per_atom": 48.0, "vibrational_free_energy_meV_per_atom": {"50 K": 48, "100 K": 47, "200 K": 37, "298 K": 18, "600 K": -79, "1000 K": -267}, "vibrational_entropy_J_per_K_mol_atoms": {"50 K": 0.6, "100 K": 4.2, "200 K": 14.2, "298 K": 22.4, "600 K": 38.6, "1000 K": 51.0}, "isochoric_heat_capacity_J_per_K_mol_atoms": {"50 K": 2.0, "100 K": 9.5, "200 K": 18.7, "298 K": 21.8, "600 K": 24.1, "1000 K": 24.6}, "isochoric_specific_heat_at_298_K_J_per_g_K": 0.373, "mean_on_site_force_constant_N_per_m": {"Ti": 231, "Mn": 218, "Rh": 252, "Si": 161}, "rms_displacement_along_one_axis_at_298_K_Å": {"Ti": 0.056, "Mn": 0.054, "Rh": 0.053, "Si": 0.063}, "rms_displacement_along_one_axis_at_0_K_Å": {"Ti": 0.037, "Mn": 0.036, "Rh": 0.031, "Si": 0.046}}, "ground_state": {"method": "r²SCAN", "program": "dft", "energy_above_hull_meV_per_atom": 65, "magnetic_order": "none"}, "notes_on_the_results": {"notes": ["The zone's boundary is listed only where a wave doubles the cell. The softest mode there has 72% of its kinetic energy on Rh and 21% on Ti, and moves the atoms mostly across the wavevector. Rh moves furthest."]}, "run_times": {"this_property": ["r²SCAN single point, 5 runs (4 atoms, 1,024 k-points): 6 to 36 s each on 4 vCPUs (AMD EPYC), summing to 97 s.", "r²SCAN single point, 27 runs: from 14 s (8 atoms, 512 k-points) to 43 s (16 atoms, 256 k-points) on 16 vCPUs (AMD EPYC), summing to 12 min.", "r²SCAN DFPT permittivity and Born charges with their ground state (4 atoms, 432 k-points, further k-points of its own for the field's response): 9 s on 4 vCPUs (AMD EPYC).", "phonopy, phonon spectrum and thermal properties from given force constants (4 atoms): 3 s on 4 vCPUs (AMD EPYC).", "phonopy, phonon density of states from given force constants (4 atoms): 2 s on 4 vCPUs (AMD EPYC).", "phonopy, phonon dispersion from given force constants (4 atoms): 2 s on 4 vCPUs (AMD EPYC).", "Together these used 3.3 vCPU-hours."]}}